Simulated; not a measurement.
{"formula": "EuNi2PH", "space_group": "Cmcm", "property": "band gap", "method": {"name": "HSE06, without phonons or spin–orbit coupling", "program": "dft", "known_error": "In our tests HSE06 closed several narrow gaps, of up to 0.3 eV, and an optical one of 0.75 eV. A zero can also be false where the real crystal has a lower symmetry."}, "notes": ["The run keeps the crystal's symmetry, so it could miss a gap that needs orbitals or charges to order.", "The remaining notes are on the crystal's structure and ground state.", "r²SCAN puts Eu's filled 4f levels too high, which narrows the gap of a compound of divalent Eu or closes it, and its volume can be 5% too small.", "r²SCAN can choose the wrong magnetic order in a metal."], "caution": "The crystal's structure or ground state is in some doubt; see the notes after the results.", "values": {"band_gap_eV": 0.0}, "structure": {"cell": {"a": 3.707, "b": 10.445, "c": 6.568}, "sites": [["Eu", "4c", 0, 0.4501, 0.25], ["Ni", "8f", 0, 0.1758, 0.0599], ["P", "4c", 0, 0.7278, 0.25], ["H", "4a", 0, 0, 0]], "relaxed_in": "r²SCAN", "starting_structure": "a guess, made by putting other elements into another crystal's structure, and relaxing or resizing it with learned potentials"}, "ground_state": {"method": "r²SCAN", "program": "dft", "energy_above_hull_meV_per_atom": 0, "band_gap_eV": 0.0, "magnetic_order": "antiferromagnetic", "kind_of_order_is_decided_in_this_method": false}, "notes_on_the_results": {"notes": ["The remaining notes are on the crystal's structure and ground state.", "The magnetic order is undecided, since the lowest states are too close to rank with confidence."]}, "run_times": {"this_property": ["HSE06 single point with band energies, 2 runs (20 atoms, 72 k-points, bands at 12 k-points, spin-polarised): 58 s to 4.5 min each on 16 vCPUs.", "PBEsol+U single point, 2 runs (20 atoms, 18 k-points, spin-polarised): 12 to 13 s each on 4 vCPUs (Intel Xeon).", "PBEsol+U search for the lowest filling of the orbitals (20 atoms, 18 k-points, spin-polarised, light settings): 31 s on 4 vCPUs (Intel Xeon).", "Together these used 91 vCPU-minutes."]}}